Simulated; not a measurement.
{"formula": "Co4Ir3", "space_group": "I4/mmm", "property": "relaxed structure and formation energy", "method": {"name": "r²SCAN", "program": "dft", "known_error": "On magnetic metals in our tests, it missed measured formation enthalpies by 0.08 eV per atom and volumes by 2% on average. Its competing phases and elements may have used any of our builds. Put on one zero, their energies agreed within 0.13 meV per atom in nine of ten, but about one magnetic run in fifty ended in another state."}, "notes": ["A learned potential took the relaxation's first steps, and DFT finished it. No distortion of lower symmetry was looked for, except any that an order of spins or orbitals brings, so the crystal may be unstable against one.", "The values with spin–orbit coupling rest on a further run, with no atom moved and the spins started along c. All the others leave it out.", "The hull is built from a list of measured and predicted phases of these elements, in the same method. Most of those were relaxed by a learned potential and then loosely by DFT, which in a few left the potential's cell as it was.", "In our tests the cohesive energies of 22 transition metals missed by 0.4 eV per atom on average, and a compound carries its elements' errors in proportion.", "The states at the Fermi level are averaged over about 0.1 eV.", "A label such as Co1 counts that element's sites, in the structure's order.", "The formation energy is relative to ferromagnetic fcc Co (lower in r²SCAN than its usual form) and fcc Ir.", "Our list of phases has no other structure of this formula, so none was compared.", "r²SCAN puts the magnetic metals Cr, Fe and Co too low in energy beside many of their compounds, so one that has been made can seem unstable, most of all where that element is among its competing phases. In our tests, the formation energies of CoSb, Co₂P, Zr₂Co, HfCo₂, FeGe, FeSi and Cr₃Si lay about 0.1 to 0.2 eV per atom above measured ones, but those of Pt's alloys with Cr or Fe (CrPt₃, FePt, FePt₃ and Fe₃Pt) lay about as far below.", "The magnetic orders were compared without spin–orbit coupling, which is strong on Ir, and can change which is lowest.", "r²SCAN can give a metal moments that are too large, or that the real one lacks, and can choose the wrong order."], "structure": {"cell": {"a": 2.758, "c": 23.061}, "sites": [["Co", "4e", 0, 0, 0.1347], ["Co", "4e", 0, 0, 0.4264], ["Ir", "2a", 0, 0, 0], ["Ir", "4e", 0, 0, 0.2909]], "relaxed_in": "r²SCAN", "before_relaxation": {"source": "a calculated one from the Alexandria database", "space_group": "I4/mmm", "cell": {"a": 2.667, "c": 24.838}, "sites": [["Co", "4e", 0, 0, 0.1375], ["Co", "4e", 0, 0, 0.427], ["Ir", "2a", 0, 0, 0], ["Ir", "4e", 0, 0, 0.2893]]}}, "values": {"formation_energy_eV_per_atom": 0.057, "energy_above_hull_meV_per_atom": 57, "cohesive_energy_eV_per_atom": 5.7, "band_gap_eV": 0.0, "states_at_fermi_level_per_eV_per_atom": 0.97, "unenhanced_sommerfeld_coefficient_mJ_per_K2_per_mol_of_atoms": 2.28, "density_g_per_cm3": 15.38, "volume_Å3_per_atom": 12.53, "magnetic_order": "antiferromagnetic", "kind_of_order_is_decided_in_this_method": true, "net_moment_μB_per_formula_unit": 0.0, "formation_energy_with_spin_orbit_eV_per_atom": 0.051, "band_gap_with_spin_orbit_eV": 0.0, "states_at_fermi_level_with_spin_orbit_per_eV_per_atom": 0.97, "dimensions_of_bonding": 3, "is_polar": false, "nearest_neighbours_Å": {"Co–Co": 2.41, "Co–Ir": 2.59}, "neighbours": {"Co1": "8 Co (4 at 2.41 and 4 at 2.76 Å) and 4 Ir at 2.60 Å", "Co2": "8 Co (4 at 2.41 and 4 at 2.76 Å) and 4 Ir at 2.59 Å", "Ir1": "8 Co at 2.59 Å and 4 Ir at 2.76 Å", "Ir2": "4 Co at 2.60 Å and 8 Ir (4 at 2.71 and 4 at 2.76 Å)"}, "lowest_mixture_of_other_formulas": [{"formula": "Co", "share_of_atoms": 0.571}, {"formula": "Ir", "share_of_atoms": 0.429}], "energy_above_that_mixture_meV_per_atom": 57}, "run_times": {"relaxation_and_ground_state": ["The learned potential PET-OMat, first guess at the structure, which DFT may not use (7 atoms): 9 s on 4 vCPUs (AMD EPYC).", "r²SCAN single point, 25 runs: from 7 s (7 atoms, 484 k-points, light settings) to 43 s (7 atoms, 1,600 k-points, spin-polarised) on 4 vCPUs (AMD EPYC), summing to 8.6 min.", "r²SCAN single point, 11 runs (14 atoms, spin-polarised): from 8 s to 28 s (both of those: 256 k-points, light settings) on 16 vCPUs (AMD EPYC), summing to 3.1 min.", "r²SCAN relaxation, 6 runs (spin-polarised): from 18 s (14 atoms, 242 k-points, 6 steps) to 32 s (14 atoms, 240 k-points, 7 steps) on 16 vCPUs (AMD EPYC), summing to 2.3 min.", "r²SCAN single point with band energies (14 atoms, 800 k-points, bands at 147 k-points, spin-polarised): 33 s on 16 vCPUs (AMD EPYC).", "r²SCAN single point with density of states (14 atoms, 162 k-points, 1,296-point k-mesh for the density of states, spin-polarised): 25 s on 16 vCPUs (AMD EPYC).", "r²SCAN+SOC single point with density of states (14 atoms, 162 k-points, 1,296-point k-mesh for the density of states): 68 s on 16 vCPUs (AMD EPYC).", "Together these used 2.6 vCPU-hours."]}}